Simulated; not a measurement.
{"formula": "NiSi", "space_group": "Pm-3m", "property": "surface energy and work function", "of": {"face": "(1 1 0)", "termination": "NiSi, with NiSi at 1.98 Å beneath it as cut"}, "method": {"name": "r²SCAN on a slab", "program": "dft", "known_error": "In our r²SCAN tests, work functions were 0.2 eV too low on average and up to 0.7 (37 faces of 16 crystals), and five elements' mean surface energies within 21% of measurement; compounds' are untested."}, "notes": ["The slab has no spin, so any moment that Ni would take up at the face is left out.", "The surface stress is rough: in our test on one face of a metal, it went from 0.8 to 1.9 N/m with the mesh and the thickness.", "The cut breaks 36.1 Ni–Si (2.42 Å) and 18.0 Ni–Ni (2.80 Å) bonds per nm², for the two new faces together.", "The slab is bare and stoichiometric. A learned potential (PET-OMat) chose its cut and starting positions, from which r²SCAN relaxed it. A reconstruction may have been missed, and no other thickness was tried."], "values": {"surface_energy_J_per_m2": 0.53, "work_function_eV": 4.74, "tensile_surface_stress_averaged_over_directions_N_per_m": 5.5, "outer_atoms_move_out_from_slab_middle_A": {"Ni": -0.13, "Si": 0.07}}, "measured": ["Measured on NiSi (Pnma): work function 4.82 eV."], "structure": {"cell": {"a": 2.8}, "sites": [["Ni", "1a", 0, 0, 0], ["Si", "1b", 0.5, 0.5, 0.5]], "relaxed_in": "r²SCAN", "starting_structure": "a calculated one from the Materials Cloud three-dimensional crystals database, as copied in the data set Massive Atomic Diversity", "slab": {"atoms": 16, "thickness_A": 15.8, "surface_cell": {"a": 2.8, "b": 3.96, "gamma": 90.0}}}, "ground_state": {"method": "r²SCAN", "program": "dft", "energy_above_hull_meV_per_atom": 239, "magnetic_order": "none"}, "notes_on_the_results": {"notes": ["The remaining notes are on the crystal's structure and ground state.", "The crystal lies 239 meV per atom above another structure of this formula, a measured one (COD 2300558) in space group Pnma."]}, "run_times": {"this_property": ["The learned potential PET-OMat, first guess at the structure, which DFT may not use (2 atoms): 8 s on 4 vCPUs (Intel Xeon).", "The learned potential PET-OMat, screening and relaxations of candidate slabs, 4 runs (at most 112 atoms): from 25 s (1 face) to 3.5 min (7 faces) on 16 vCPUs, summing to 6.8 min.", "r²SCAN relaxation in a fixed cell, 4 runs (cell with vacuum): from 14 s (16 atoms, 130 k-points, 5 steps) to 63 s (40 atoms, 60 k-points, 7 steps) on 16 vCPUs (AMD EPYC), summing to 2.8 min.", "r²SCAN single point, 4 runs (cell with vacuum): from 17 s (16 atoms, 280 k-points) to 61 s (40 atoms, 112 k-points) on 16 vCPUs (AMD EPYC), summing to 2.9 min.", "r²SCAN single point, 3 runs: from 20 s (2 atoms, 9,240 k-points) to 45 s (4 atoms, 4,592 k-points) on 4 vCPUs (AMD EPYC), summing to 85 s.", "Together these used 3.4 vCPU-hours.", "These runs were for 4 cuts of its faces together."]}}